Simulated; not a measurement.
{"formula": "Nb2PdTe6", "space_group": "C2/m", "property": "orbital make-up of the electronic states", "method": {"name": "r²SCAN+rVV10, with Löwdin's projections of the states", "program": "our DFT code", "known_error": "In our tests on 61 crystals, our DFT code and VASP agreed within 0.05 eV on a centre and 1 point on a share nine times in ten, but another choice of orbitals often changes a share by 10 to 60% of itself, and typically moves a centre by 0.1 eV, or by 0.3 for an early metal's d and 0.7 for a metal's p."}, "notes": ["Our DFT code projects the states on free atoms' orbitals, made orthogonal by Löwdin's method, and our own script averages over energy, so counts and shares are approximate.", "A shell's centre is the mean energy of the middle 80% of its filled states, over all its element's atoms, and its marks are the means around their 10% and 90% points. Its count includes its share of the bonds, so a formally empty shell has one too.", "Energies are from the Fermi level, and states are counted down to −12 eV, or −17 for Nb 4d, Te 5s and Te 5p. A shell may have gaps between its marks, so its centre is a mean and needn't be a level. Weight in a distant band can pull a mark far out, and the centre too.", "Densities of states are of both spins, and are converged to about 5%, except beside narrow peaks and in dips. Those at the Fermi level are averaged over about 0.1 eV, so beside a steep edge they take in its tail.", "The rest of the states lies in shells that aren't named, such as most elements' outer s, or in no orbital, as between the atoms. Most metals' empty p shells aren't projected on, so their neighbours' counts and shares take in part of that weight.", "These states are calculated without spin–orbit coupling, which would split Te 5p."], "structure": {"cell": {"a": 13.754, "b": 3.573, "c": 11.262, "beta": 117.33}, "sites": [["Pd", "2a", 0, 0, 0], ["Nb", "4i", 0.3281, 0, 0.7161], ["Te", "4i", -0.0011, 0, 0.2337], ["Te", "4i", 0.2147, 0, 0.1217], ["Te", "4i", 0.3373, 0, 0.4595]], "relaxed_in": "r²SCAN+rVV10", "starting_structure": "a calculated one, made by putting other elements into a structure from the Materials Project or the Crystallography Open Database and relaxing it with the learned potential PET-OMat"}, "values": {"filled_shells": {"Pd 4d": {"electrons_per_atom": 9.3, "centre_eV": -3.19, "lower_mark_eV": -4.9, "upper_mark_eV": -1.6}, "Nb 4d": {"electrons_per_atom": 4.3, "centre_eV": -2.57, "lower_mark_eV": null, "upper_mark_eV": -0.7}, "Te 5s": {"electrons_per_atom": 1.8, "centre_eV": -11.38, "lower_mark_eV": -12.4, "upper_mark_eV": -7.2}, "Te 5p": {"electrons_per_atom": 4.1, "centre_eV": -3.02, "lower_mark_eV": -5.2, "upper_mark_eV": -0.9}}, "states_at_the_fermi_level_per_eV_per_atom": 0.25, "mean_states_per_eV_per_atom_in_ranges_from_the_fermi_level": {"−1.5 to 0 eV": 0.67, "−0.3 to 0 eV": 0.37, "0 to 0.3 eV": 0.19, "0 to 1.5 eV": 0.46}, "shares_at_the_fermi_level_percent": {"Te 5p": 44, "Nb 4d": 44, "Pd 4d": 4, "Te 5s": 1, "the rest": 6}, "states_at_the_fermi_level_per_eV_per_atom_of_its_element": {"Pd 4d": 0.094, "Nb 4d": 0.49, "Te 5s": 0.005, "Te 5p": 0.16}}, "ground_state": {"method": "r²SCAN+rVV10", "program": "our DFT code", "energy_above_hull_meV_per_atom": 9, "magnetic_order": "none"}, "notes_on_the_results": {"notes": ["Part of Nb 4d lies far down, among the s bands, which pull its lower mark down to −7.3 eV, so that isn't given as a value.", "Within 1.5 eV of the Fermi level the density of states, per eV and atom and averaged over about 0.1 eV, is highest (1.23) at −1.35 eV. Within 1.5 eV of the Fermi level it is lowest (0.18) at +0.15 eV."]}, "run_times": {"this_property": ["Our DFT code, r²SCAN+rVV10 single point with density of states (9 atoms, 11×11×11 k-mesh, 19×19×19 k-mesh for the density of states): 7.3 min on 16 vCPUs (AMD EPYC)."]}}